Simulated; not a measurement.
{"formula": "Ca2ZnO3", "space_group": "Cmc2_1", "property": "point defect", "of": {"defect": "Ca on Zn's site"}, "method": {"name": "DD-RSH-CAM supercell at one k-point, with the atoms held where r²SCAN left them after a search in PBEsol, and corrected for its size", "program": "VASP 6.6.1, with our DFT code for the band gap and the permittivities, and pydefect 0.10.1 for the correction"}, "notes": ["Charges from +2 to −2 were calculated, in a supercell of 72 atoms whose images lie 9.7 Å apart. There, at one mean-value k-point, away from Γ, VASP relaxed 16 defect structures with PBEsol, and then, with r²SCAN, the best at each charge that the defect held. A relaxation stops, often at its first step in the second functional, once it is predicted to gain under 4 meV more in the first or 8 meV in the second, and that gain is counted. One that runs out of steps may have up to 50 meV left. The size correction (after Kumagai and Oba) uses a static permittivity of 7.1 to 13.7 by axis.", "An electron that might trap itself beside it wasn't sought. This Ca has no valence electron left to give once the defect's charge is 0, so at +2 the further holes are on the host's atoms. Only the nearest neighbours are listed, so longer bonds may be left out.", "In our tests on nine oxides of Zn, Cd or main-group metals, DD-RSH-CAM's gap was always wider than the measured one, by 0.7 eV on average. So this gap may be too wide, and levels may lie nearer one edge or both than is given.", "The remaining notes are on the crystal's structure and ground state.", "The gap in r²SCAN is typically 20 to 30% too narrow, by our tests."], "caution": "Some of these results are doubtful; see the notes after them.", "values": {"host_band_gap_eV": 5.8, "stable_charges": null, "transition_levels": [{"charges": "+2/+1", "above_valence_band_eV": null, "below_conduction_band_eV": null}, {"charges": "+1/0", "above_valence_band_eV": null, "below_conduction_band_eV": null}]}, "structure": {"cell": {"a": 11.246, "b": 6.483, "c": 4.83}, "sites": [["Ca", "8b", 0.1601, 0.1772, 0], ["Zn", "4a", 0, 0.3382, 0.4701], ["O", "4a", 0, 0.3683, 0.051], ["O", "8b", 0.1536, 0.1766, 0.5095]], "relaxed_in": "r²SCAN", "starting_structure": "a calculated one from the Alexandria database"}, "ground_state": {"method": "r²SCAN", "program": "our DFT code", "energy_above_hull_meV_per_atom": 100, "magnetic_order": "none"}, "notes_on_the_results": {"notes": ["VASP then ran DD-RSH-CAM on three of the defect's structures and on the perfect cell, with the atoms held. Those are the states that were stable in r²SCAN or might become so, and the hybrid hasn't tested any other charge. The valence-band top is the perfect cell's highest level, moved by r²SCAN's step from its k-point to the true top, and the gap of 5.8 eV is DD-RSH-CAM's by our DFT code. DD-RSH-CAM's share of exact exchange falls from 100% at short range to 29% at long range, which is the inverse of the crystal's electronic permittivity, and is half way between at 0.4 Å.", "The study in r²SCAN has these doubts. A hole traps itself beside it by 0.52 eV, and in the perfect crystal by 0.57 eV, so the defect hardly binds it, and the energy and levels at a charge of +1 aren't counted. The hybrid ran only on its structures, so a level beside a charge of +1 isn't settled here either.", "As the Fermi level rises through the gap, the defect's charge seems to go from +2 to +1, then 0. (+2/+1) isn't settled, and came out 1.22 eV above the valence-band top and 4.58 eV below the conduction-band bottom. (+1/0) isn't settled, and came out 1.27 eV above the valence-band top and 4.53 eV below the conduction-band bottom. No negative state was found to be stable in the gap.", "Counting from the valence-band top, the study from r²SCAN's energies, in HSE06's gap of 4.1 eV, has (+1/0) at 0.51 eV. That puts (+1/0) 3.55 eV below HSE06's conduction-band bottom. That study's energy at a charge of +1 isn't plain r²SCAN's, whose self-interaction tends to spread a carrier. The trapped hole's energy is taken from its orbital, as calculated in the same structure without that carrier. Not all of that study's levels are settled.", "At a charge of 0, it has 5 O at 2.15 to 2.44 Å, where Zn had 4 O at 1.94 to 2.03 Å. At a charge of +1, with one unpaired electron and 90% of the atoms' spin on two O, it has 5 O at 2.16 to 2.45 Å, where Zn had 4 O at 1.94 to 2.03 Å. At a charge of +2, it has 5 O at 2.16 to 2.31 Å, where Zn had 4 O at 1.94 to 2.03 Å, and lies 0.5 Å off the site, and one O atom has moved 0.9 Å off its site, and two O have formed a bond of 1.53 Å.", "At a charge of +2, DD-RSH-CAM leaves a force of 1.4 eV/Å, net of any in the perfect cell, on an atom, so that state might gain up to some tenths of an eV by relaxing. With self-interaction taken out, the study in r²SCAN traps a hole 0.51 eV from the valence-band top, at a charge of +1. Methods can differ by half an eV or more on such a carrier, even on one structure.", "Another form of this crystal is 2 meV per atom lower, so this one may be unstable to a distortion that this supercell can't hold."], "on_the_method": {"known_error": "This sort of defect wasn't checked systematically, but donors' levels deeper than 0.1 eV were 0.4 eV from measured ones on average, and anion vacancies' 0.2 eV."}}, "run_times": {"this_property": ["Our DFT code, r²SCAN DFPT permittivity and Born charges with their ground state (12 atoms, 48 k-points, further k-points of its own for the field's response): 13 s on 16 vCPUs (AMD EPYC).", "Our DFT code, RPA@r²SCAN dielectric matrix at one q-point with its ground state (12 atoms, 4 k-points, 735 empty bands, 150 eV screening cutoff): 11 s on 16 vCPUs (AMD EPYC).", "Our DFT code, DD-RSH-CAM single point (12 atoms, 48 k-points): 52 s on 16 vCPUs (AMD EPYC).", "Our DFT code, DD-RSH-CAM's screened stand-in single point with band energies (12 atoms, 48 k-points, bands at 1 k-point): 60 s on 16 vCPUs (AMD EPYC).", "Our DFT code, r²SCAN single point (12 atoms, 48 k-points): 9 s on 4 vCPUs (AMD EPYC).", "Our DFT code, HSE06 single point with band energies (12 atoms, 48 k-points, bands at 1 k-point): 50 s on 16 vCPUs (AMD EPYC).", "Our DFT code, r²SCAN single point with band energies (12 atoms, 150 k-points, bands at 4 k-points): 14 s on 4 vCPUs (AMD EPYC).", "Our DFT code, r²SCAN DFPT Γ-point phonons, permittivity and Born charges with their ground state (12 atoms, 48 k-points, further k-points of its own for the field's response): 32 s on 16 vCPUs (AMD EPYC).", "pydefect, finite-size charge corrections, 19 runs: 2 to 5 s each on 4 vCPUs (AMD EPYC), summing to 50 s.", "Its runs, timed or not, include those on the perfect crystal, and the semilocal search for the defect's structures."]}}